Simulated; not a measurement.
{"formula": "NaTi2SbO6", "space_group": "P4mm", "property": "orbital make-up of the electronic states", "method": {"name": "r²SCAN, with Löwdin's projections of the states", "program": "our DFT code", "known_error": "In our tests on 61 crystals, our DFT code and VASP agreed within 0.05 eV on a centre and 1 point on a share nine times in ten, but another choice of orbitals often changes a share by 10 to 60% of itself, and typically moves a centre by 0.1 eV, or by 0.3 for an early metal's d and 0.7 for a metal's p."}, "notes": ["Our DFT code projects the states on free atoms' orbitals, made orthogonal by Löwdin's method, and our own script averages over energy, so counts and shares are approximate.", "A shell's centre is the mean energy of the middle 80% of its filled states, over all its element's atoms, and its marks are the means around their 10% and 90% points. Its count includes its share of the bonds, so a formally empty shell has one too.", "What a shell has below the lowest energy that is counted, as in the 2s bands of N, O and F, is left out, so its count can be short.", "Energies are from the valence-band top, and states are counted down to −12 eV, or −17 for Sb 5s. A shell may have gaps between its marks, so its centre is a mean and needn't be a level. Weight in a distant band can pull a mark far out, and the centre too.", "The shares of the highest filled and the lowest empty state are means over any states that are degenerate with them. Those within 0.3 eV can differ, since a flatter band nearby can outweigh that state.", "The rest of the states lies in shells that aren't named, such as most elements' outer s, or in no orbital, as between the atoms. Most metals' empty p shells aren't projected on, so their neighbours' counts and shares take in part of that weight.", "These states are calculated without spin–orbit coupling, which would split Sb 5p.", "The remaining notes are on the crystal's structure and ground state.", "The gap in r²SCAN is typically 20 to 30% too narrow, by our tests."], "structure": {"cell": {"a": 5.346, "c": 4.468}, "sites": [["Na", "1a", 0, 0, 0], ["Ti", "2c", 0.5, 0, 0.4485], ["Sb", "1b", 0.5, 0.5, 0.0743], ["O", "2c", 0.5, 0, 0.83], ["O", "4d", 0.2602, 0.2602, 0.3252]], "relaxed_in": "r²SCAN", "starting_structure": "a calculated one, made by putting other elements into a structure from the Materials Project or the Crystallography Open Database and relaxing it with the learned potential PET-OMat"}, "values": {"filled_shells": {"Ti 3d": {"electrons_per_atom": 2.0, "centre_eV": -3.81, "lower_mark_eV": -5.5, "upper_mark_eV": -2.1}, "Sb 5s": {"electrons_per_atom": 1.6, "centre_eV": -6.29, "lower_mark_eV": -8.8, "upper_mark_eV": -0.9}, "Sb 5p": {"electrons_per_atom": 1.4, "centre_eV": -4.18, "lower_mark_eV": -5.6, "upper_mark_eV": -1.1}, "O 2p": {"electrons_per_atom": 4.9, "centre_eV": -3.24, "lower_mark_eV": -5.4, "upper_mark_eV": -1.7}}, "shares_within_0.3_eV_of_the_valence_band_top_percent": {"O 2p": 58, "Sb 5s": 23, "Sb 5p": 14, "Ti 3d": 3, "the rest": 2}, "shares_within_0.3_eV_of_the_conduction_band_bottom_percent": {"Ti 3d": 95, "O 2p": 3, "Sb 5p": 1, "the rest": 1}, "shares_of_the_highest_filled_state_percent": {"O 2p": 60, "Sb 5s": 23, "Sb 5p": 14, "Ti 3d": 2, "the rest": 1}, "shares_of_the_lowest_empty_state_percent": {"Ti 3d": 99, "O 2p": 1, "the rest": 1}}, "ground_state": {"method": "r²SCAN", "program": "our DFT code", "energy_above_hull_meV_per_atom": 43, "magnetic_order": "none"}, "run_times": {"this_property": ["Our DFT code, r²SCAN single point with density of states (10 atoms, 150 k-points, 1,573-point k-mesh for the density of states): 13 s on 16 vCPUs (Intel Xeon)."]}}